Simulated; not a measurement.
{"formula": "Ag4In5Ga", "space_group": "C2/m", "property": "Bader charges", "method": {"name": "r²SCAN, with Bader's analysis of the density", "program": "our DFT code", "known_error": "In our tests on over 100 crystals, our DFT code's and VASP's mean charges of an element differed by 0.01 e in the median, and by about 0.3 e at most, in perchlorates, where our DFT code's match a calculation with all the electrons."}, "notes": ["Sites are numbered by element in the order of the structure's list, and are given only where an element's atoms differ by 0.05 e or more.", "A Bader charge is not an oxidation state: in a salt it's usually smaller, and in an alloy it also counts how the atoms share the space.", "Our own script averages the atoms' charges, and gives any maximum of the density on a bond between two like atoms of a non-metal or metalloid to those atoms.", "Electrons between the atoms, as in an electride, count as an atom's unless the density has a maximum there."], "structure": {"cell": {"a": 15.421, "b": 3.301, "c": 8.845, "beta": 105.53}, "sites": [["Ag", "4i", 0.1205, 0, 0.3146], ["Ag", "4i", 0.457, 0, 0.2408], ["In", "2a", 0, 0, 0], ["In", "4i", 0.3144, 0, 0.3947], ["In", "4i", 0.3131, 0, 0.9227], ["Ga", "2c", 0, 0, 0.5]], "relaxed_in": "r²SCAN", "starting_structure": "a calculated one from the Alexandria database"}, "values": {"mean_charges_e": {"Ag": -0.29, "In": 0.19, "Ga": 0.19}, "charges_of_unlike_sites_e": {"Ag1": -0.32, "Ag2": -0.26, "In1": 0.21, "In2": 0.23, "In3": 0.15}, "mean_basin_volumes_Å3": {"Ag": 20.7, "In": 23.4, "Ga": 17.0}}, "ground_state": {"method": "r²SCAN", "program": "our DFT code", "energy_above_hull_meV_per_atom": 84, "magnetic_order": "none"}, "run_times": {"this_property": ["Our DFT code, r²SCAN single point with Bader charges (10 atoms, 480 k-points): 19 s on 16 vCPUs (AMD EPYC)."]}}